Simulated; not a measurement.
{"what": "The passage of one Ru atom through monolayer 1H-TaS₂ with O in place of one S of the upper face.", "series": ["Metals through monolayer 1H-TaS₂ with O in place of one S of the upper face (the metal changes)", "Ru through openings in monolayer 1H-TaS₂ (the opening changes)", "Ru through sheets with O in place of one chalcogen of the upper face (the sheet changes)"], "method": "Plane-wave PAW DFT in our DFT code, with a smooth cutoff about 540 eV, Gaussian smearing of 0.1 eV, a dipole correction and a search for lower electronic states at each minimum and top. Structures, and every value that names no other method, are from rev-vdW-DF2 on a shifted 2×2 k-mesh, at its own lattice constant. The values of r²SCAN+rVV10, RPBE are single points at those structures, and not their own minima or saddles. RPBE has no dispersion. In our tests r²SCAN+rVV10 made cells of this sheet magnetic with no guest, which is probably false and makes that method's values noisy. Each value under energies includes the change that rev-vdW-DF2 gave on a shifted 4×4 k-mesh. The periodic cell is neutral, with one guest, and the sheet free-standing, with no substrate, metal film or field. Energies are static, with no zero-point or thermal terms, and with collinear spin and no spin–orbit coupling.", "search": "The learned potential PET-MAD-S 1.6 proposed the structures: it dropped the atom on up to ten spots of each face (or of one, where they're alike) and put it at 16 random places in the sheet, all within 2.5 Å of the defect's middle, and relaxed 14 ways through, of which 3 had their minima relaxed in DFT. The minima and tops given here were then relaxed in rev-vdW-DF2, with every atom free and the cell fixed, the tops by a climbing elastic band. The atom was also dropped into the widest channel, and straight over the potential's best landing, in rev-vdW-DF2 itself. The path is the lowest over all those hops, which may be joined through copies by symmetry. Hops that looked far lower than the highest weren't climbed. No search was made for a path on which one of the sheet's atoms goes on in the guest's place, so a lower route may exist. Bands were split at their relaxed dips, which then count as stops.", "lab_check": "The barriers are unchecked, as we found no measured one for a metal's passage through a known opening. Against related measurements, mostly on supported sheets or bulk crystals, r²SCAN+rVV10 missed two of our marks. Taking a top under the free atom's energy plus 0.3 eV as passable, it gave 4 of 5 reported outcomes (3 of them inferred with DFT's help), but not the only one that was blocked, Au at bilayer silica. For K on graphene it gave a binding 46% (0.46 eV) stronger, and a height just over 7% lower, than those on graphite, against marks of 25% and 7%. It met our marks on 6 bond lengths in graphene's holes (1.2% off on average; 4 are EXAFS fits of N-doped carbon powders) and on adatoms' sites and magnetism (5 of 6 right, but not Co's site).", "known_errors": "The search can miss a lower path or minimum. A second one, with other random starts and twice the effort, moved 5 of 58 random cases' barriers by over 0.1 eV: one down by 0.4 eV (53%), and four up by 8 to 14%. Another learned potential led DFT to a barrier over 0.1 eV lower in 2 of 27 (by 4 to 5%), and to such a deeper minimum in 1 of 28 (by 7% of its binding). Cells about twice as large moved 10 barriers by 0.05 eV on average (1.5% of their mean, but 45% of the smallest), and their binding energies by up to 7%, though the cases that depend most on the k-mesh weren't among them. In 4 cases VASP, on the same structures, differed by up to 0.02 eV in the barrier (at most 8%) and up to 0.13 eV in the binding energy (29% of that one).", "definitions": "A minimum counts if the guest has pulled none of the sheet's atoms from its place and lies within 3.3 Å of the defect's axis, or else only where no other was found. A landing is the lowest such one that an atom dropped from that side relaxed into, which can lie within the sheet, or at which the proposed paths stopped at over 2.1 Å from the middle on that side, if the way from there has the same top. A barrier is the path's top over that landing, so it leaves out the energy to get away again afterwards. The binding energy is the free atom's and the empty sheet's, less that of the deepest minimum that counts, which needn't lie on the path. A height is over the sheet's middle plane, as that lies about the atom. The solid metal is hcp Ru. Where the atom slides on from such a landing, over humps of under 0.1 eV, to a minimum that still lies over 0.2 Å on its side, that is the landing instead.", "empty_sheet": {"cell": "Ta16O1S31", "unstrained_lattice_constant_A": 3.325, "faces_are_alike": false, "widest_straight_channel_radius_to_the_nuclei_A": 1.86, "cell_moment_muB": {"rev-vdW-DF2": 0.0, "r²SCAN+rVV10": 0.16, "RPBE": 0.0}, "work_function_of_the_upper_face_eV": 6.12, "about": "This is the lowest form that was found from starts near the plain cut. One whose atoms have hopped to other sites could be lower.", "largest_move_as_the_opening_relaxed_A": 0.2}, "free_atom_moment_muB": {"rev-vdW-DF2": 4.0, "r²SCAN+rVV10": 4.0, "RPBE": 4.0}, "outcome": "From above the atom can stop at a height of 1.7 Å, but a way that never rises more than 0.1 eV above that leads on to a minimum that is 0.29 eV lower, in rev-vdW-DF2 on the coarser k-mesh. So that minimum is taken as the landing. A trap lies on the path, out of which the atom has to climb about 3.0 eV in rev-vdW-DF2, more than the barrier from above. On the way from below the atom meets a trap, out of which it has to climb about 3.6 eV in rev-vdW-DF2, more than the barrier from that side.", "energies": {"barrier_from_above_eV": {"rev-vdW-DF2": 2.29, "r²SCAN+rVV10": 2.42, "RPBE": 2.28}, "barrier_from_below_eV": {"rev-vdW-DF2": 2.54, "r²SCAN+rVV10": 2.68, "RPBE": 2.58}, "binding_energy_eV": {"rev-vdW-DF2": 6.56, "r²SCAN+rVV10": 5.91, "RPBE": 5.37}, "top_over_the_free_atom_eV": {"rev-vdW-DF2": -3.0, "r²SCAN+rVV10": -2.17, "RPBE": -1.8}, "top_over_the_deepest_minimum_eV": {"rev-vdW-DF2": 3.57, "r²SCAN+rVV10": 3.75, "RPBE": 3.58}, "deepest_minimum_over_the_solid_metal_eV": {"rev-vdW-DF2": 0.6}, "top_over_the_solid_metal_eV": {"rev-vdW-DF2": 4.17}, "deepest_minimum_over_an_adatom_on_the_perfect_sheet_eV": {"rev-vdW-DF2": -1.26, "r²SCAN+rVV10": -1.48, "RPBE": -1.28}, "top_over_an_adatom_on_the_perfect_sheet_eV": {"rev-vdW-DF2": 2.3, "r²SCAN+rVV10": 2.27, "RPBE": 2.3}}, "landing_from_above": {"nearest_neighbours_A": {"O": [2.07], "S": [2.28, 2.47, 2.53], "Ta": [2.42, 2.77, 2.95]}, "guest_hirshfeld_moment_muB": 0.0, "guest_bader_charge_e": 0.23, "sheet_bonds_opened": ["O–Ta from 2.07 to 3.20 Å", "S–Ta from 2.50 to 3.48 Å"], "largest_move_of_a_sheet_atom_A": 0.83, "cell_moment_muB": {"rev-vdW-DF2": 0.0, "r²SCAN+rVV10": 0.04, "RPBE": 0.0}, "work_function_of_the_upper_face_eV": 5.83}, "landing_from_below": {"nearest_neighbours_A": {"S": [2.22, 2.25, 2.26], "Ta": [2.61, 2.67, 2.7]}, "guest_hirshfeld_moment_muB": 0.0, "guest_bader_charge_e": 0.0, "largest_move_of_a_sheet_atom_A": 0.4, "cell_moment_muB": {"rev-vdW-DF2": 0.0, "r²SCAN+rVV10": 1.54, "RPBE": 0.0}, "work_function_of_the_upper_face_eV": 6.0}, "top_of_the_path": {"nearest_neighbours_A": {"S": [2.32, 2.36, 2.37, 2.4], "Ta": [2.42, 2.65, 2.75]}, "guest_hirshfeld_moment_muB": 0.0, "guest_bader_charge_e": 0.16, "sheet_bonds_opened": ["O–Ta from 2.07 to 3.19 Å", "S–Ta from 2.51 to 3.77 Å", "S–Ta from 2.48 to 3.86 Å"], "largest_move_of_a_sheet_atom_A": 1.08, "cell_moment_muB": {"rev-vdW-DF2": 0.0, "r²SCAN+rVV10": 0.19, "RPBE": 0.0}, "work_function_of_the_upper_face_eV": 5.77, "energy_of_bending_the_sheet_alone_eV": 3.73}, "structures": {"about": "Cartesian positions in Å, from rev-vdW-DF2, of the guest and of 24 of the sheet's atoms about its way.", "cell": [[13.302, 0.0, 0.0], [-6.651, 11.52, 0.0], [0.0, 0.0, 17.0]], "empty": ["Ta -1.56 0.92 -0.04", "O 0.02 -0.03 0.97", "S 0.00 0.00 -1.77", "S -1.64 2.83 1.54", "S -1.69 2.88 -1.56", "Ta 1.69 -4.79 0.03", "Ta -0.03 -1.82 -0.04", "S 1.62 -2.82 1.55", "S 1.64 -2.88 -1.55", "Ta 1.55 0.95 -0.03", "S 3.25 0.01 1.54", "S 3.32 0.02 -1.54", "Ta 0.03 3.80 -0.02", "S 1.65 2.83 1.56", "S 1.69 2.87 -1.58", "Ta 3.33 -1.94 -0.01", "S 4.98 -2.88 1.57", "S 4.99 -2.88 -1.58", "Ta 5.00 0.95 0.03", "S -3.26 0.00 1.53", "S -3.33 0.02 -1.54", "Ta -3.29 -1.94 -0.02", "S -1.62 -2.84 1.56", "S -1.64 -2.90 -1.58"], "landing_from_above": ["Ru 1.52 -0.03 1.34", "Ta -1.75 0.95 0.03", "O -0.53 -0.17 1.10", "S -0.19 -0.02 -1.77", "S -1.64 2.85 1.55", "S -1.72 2.88 -1.56", "Ta 1.67 -4.76 0.07", "Ta -0.07 -1.89 0.04", "S 1.62 -2.52 1.75", "S 1.66 -2.79 -1.45", "Ta 1.73 0.97 -0.85", "S 3.75 -0.11 1.78", "S 3.62 -0.09 -1.66", "Ta -0.03 3.87 -0.08", "S 1.62 2.44 1.20", "S 1.64 3.13 -1.86", "Ta 3.42 -1.92 0.12", "S 5.05 -2.93 1.63", "S 4.99 -2.89 -1.50", "Ta 5.15 1.01 0.05", "S -3.39 -0.02 1.59", "S -3.38 -0.02 -1.53", "Ta -3.39 -1.97 0.03", "S -1.70 -2.89 1.59", "S -1.69 -2.88 -1.53"], "landing_from_below": ["Ru -0.06 1.92 -1.89", "Ta -1.64 0.87 -0.10", "O -0.01 0.04 0.80", "S 0.07 -0.33 -1.99", "S -1.61 2.82 1.43", "S -1.96 3.06 -1.75", "Ta 1.64 -4.81 0.11", "Ta 0.01 -1.85 -0.03", "S 1.64 -2.80 1.58", "S 1.66 -2.95 -1.52", "Ta 1.68 0.84 -0.14", "S 3.24 0.02 1.57", "S 3.38 -0.02 -1.62", "Ta 0.02 3.89 -0.09", "S 1.59 2.79 1.45", "S 1.92 2.97 -1.75", "Ta 3.31 -1.90 0.00", "S 4.98 -2.87 1.56", "S 4.99 -2.89 -1.53", "Ta 4.97 0.93 0.04", "S -3.25 0.02 1.58", "S -3.36 0.00 -1.60", "Ta -3.30 -1.90 0.00", "S -1.63 -2.80 1.58", "S -1.66 -2.94 -1.52"], "top_of_the_path": ["Ru 1.76 -0.78 -0.99", "Ta -1.56 0.96 -0.20", "O -0.24 -0.34 0.66", "S 0.05 0.48 -2.11", "S -1.54 2.73 1.48", "S -1.74 2.95 -1.67", "Ta 1.69 -5.00 0.30", "Ta -0.02 -2.20 0.55", "S 1.62 -3.17 2.09", "S 1.60 -3.08 -1.22", "Ta 1.78 1.63 -0.84", "S 3.11 -0.02 0.81", "S 3.41 0.39 -2.19", "Ta -0.09 3.95 -0.14", "S 1.67 2.87 1.22", "S 1.69 3.57 -2.05", "Ta 3.27 -2.38 0.50", "S 5.15 -2.98 1.85", "S 4.85 -2.88 -1.30", "Ta 5.04 1.09 -0.33", "S -3.22 0.04 1.52", "S -3.29 -0.07 -1.57", "Ta -3.36 -1.94 0.12", "S -1.82 -3.01 1.87", "S -1.53 -2.84 -1.25"]}, "run_times": ["relaxation with rev-vdW-DF2 in our DFT code (3 atoms): 9 s on 8 vCPUs (AMD EPYC).", "starting structures, relaxed by the learned potential PET-MAD-S 1.6 (48 atoms): 43 s on 4 vCPUs (AMD EPYC).", "rev-vdW-DF2 relaxations in our DFT code, with searches for lower electronic states, 33 runs (48 to 49 atoms): 152 to 1,118 s each on 16 vCPUs (AMD EPYC, Intel Xeon).", "a search for resting places and paths, by the learned potential PET-MAD-S 1.6 (49 atoms): 2,102 s on 8 vCPUs (AMD EPYC).", "rev-vdW-DF2 climbing elastic band in our DFT code, with a search for lower electronic states at its top, 11 runs (49 atoms): 386 to 1,380 s each on 16 vCPUs (AMD EPYC).", "single points in our DFT code, with searches for lower electronic states, by rev-vdW-DF2, r²SCAN+rVV10, RPBE, 6 runs (1 to 49 atoms): 47 to 2,319 s each on 16 vCPUs (AMD EPYC).", "single points in our DFT code, with searches for lower electronic states, by rev-vdW-DF2 (48 atoms): 178 s on 16 vCPUs (AMD EPYC).", "rev-vdW-DF2 relaxation of the solid metal in our DFT code (2 atoms): 19 s on 8 vCPUs (AMD EPYC)."]}